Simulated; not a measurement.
{"formula": "Fe4Co", "space_group": "R-3m", "property": "magnetocrystalline anisotropy and orbital moments", "method": {"name": "r²SCAN with spin–orbit coupling, in the projected form, by second variation, summed by tetrahedra", "program": "dft", "known_error": "On 20 ferromagnetic metals in our tests, given their measured structures and orders, it had the measured easy direction for 16 and the anisotropy constant within a factor of two for 10, but another order can reverse its sign. r²SCAN has no unique form for spins that can tilt. On 60 random magnets with small cells, in the DFT code but with smearing, older PAW data and coarser k-meshes, the spin–orbit part in its multicollinear form, which we trust less, differed from the projected form's by a median of 21%, and had the other sign for 6. In the projected form, second variation came within 10% of self-consistent runs for 56 of the 58 of those that had both."}, "notes": ["The anisotropy is for 0 K, and includes the dipolar energy. We haven't tested the orbital moments against measurements.", "An element's sites are numbered as they come in the structure.", "The remaining notes are on the crystal's structure and ground state.", "r²SCAN puts the magnetic metals Cr, Fe and Co too low in energy beside many of their compounds, so one that has been made can seem unstable, most of all where that element is among its competing phases.", "r²SCAN can give a metal moments that are too large, or that the real one lacks, and can choose the wrong order."], "caution": "Some of these results are doubtful; see the notes after them.", "values": {"anisotropy_constant_MJ_per_m3": 0.029, "anisotropy_energy_meV_per_magnetic_atom": 0.0021, "easy_axis": "c", "direction_is_clear_of_the_k_point_error": false, "spin_magnetisation_T": 2.52, "orbital_moments_μB": {"spins along c": {"Fe1": 0.048, "Fe2": 0.049, "Co": 0.07}, "spins along a": {"Fe1": 0.05, "Fe2": 0.051, "Co": 0.071}}}, "structure": {"cell": {"a": 4.012, "c": 12.409}, "sites": [["Fe", "6c", 0, 0, 0.1968], ["Fe", "6c", 0, 0, 0.3986], ["Co", "3a", 0, 0, 0]], "relaxed_in": "r²SCAN", "starting_structure": "a calculated one from the Alexandria database"}, "ground_state": {"method": "r²SCAN", "program": "dft", "energy_above_hull_meV_per_atom": 7, "magnetic_order": "ferromagnetic"}, "notes_on_the_results": {"notes": ["Spin–orbit coupling is added to the collinear state by second variation. In r²SCAN the spin moments within atomic spheres are Fe1 2.73, Fe2 2.91, Co 1.94 μB. The magnetic atoms are taken to be those of Fe1, Fe2 and Co.", "The easy axis comes out as c. Spins at right angles to it, along a, cost 0.0021 meV per magnetic atom more, so K = 0.0290 MJ/m³, to within about 0.0176 from the k-points and how they are summed. K is too near its error, so which direction is easier isn't settled.", "In meV per magnetic atom, the energy along a less that along c is made of +0.0056 from spin–orbit coupling in second variation with smearing, −0.0025 from removing the smearing and −0.0010 from the dipolar fields between the atoms (without a sample's shape). Half the change in each element's spin–orbit energy is Fe +0.0119, Co −0.0065. That splits what two elements cause together equally between them, and would add up to the first part if second order were exact.", "Orbital moments are means over a site's atoms, projected on orthogonalised (Löwdin) atomic orbitals, in second variation, and positive where parallel to the atom's spin.", "The anisotropy field 2|K|/M would be 0.0289 T and the hardness 0.08, but no field, magnetic hardness or energy product is given as a value, since K's sign isn't settled.", "The elements' parts nearly cancel, so second variation may be far off a self-consistent result.", "The dipolar part is summed over the spin density of the run without spin–orbit coupling. It leaves out each atom's field on itself, taking an atom to be all the points that lie nearest to it.", "In its projected form, r²SCAN sees the spin density only along the direction that is being tested, so a tilt of the spins away from that direction has no exchange field.", "The finest k-mesh has 5,400 points. The directions' energies are summed on it by tetrahedra, which have no smearing but converge more slowly with the k-mesh. The density, the spin and orbital moments and the elements' shares have a Gaussian smearing of 0.1 eV. The PAW data and the cutoff, of 561 eV, are the defaults of the DFT code.", "The remaining notes are on the crystal's structure and ground state.", "The crystal lies 7 meV per atom above another structure of this formula, one from Alexandria in space group I4/mmm."]}, "run_times": {"this_property": ["r²SCAN single point (5 atoms, 675 k-points, spin-polarised): 18 s on 4 vCPUs (Intel Xeon).", "NumPy and SciPy, dipolar sum over the spin density: 4 s on 4 vCPUs (Intel Xeon).", "r²SCAN single point with force-theorem magnetic anisotropy, continued from the converged state (5 atoms, 675 k-points, 5,400-point k-mesh for the non-self-consistent bands, spin-polarised): 2.8 min on 4 vCPUs (Intel Xeon).", "Together these used 13 vCPU-minutes."]}}